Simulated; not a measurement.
{"formula": "Pb3HgBr6", "space_group": "P2_1/m", "property": "electric field gradients and quadrupole couplings", "method": {"name": "r²SCAN+rVV10", "program": "dft", "known_error": "These runs use's own PAW data, which differ from the ground state's."}, "notes": ["The gradients are for atoms at rest. Vzz is the tensor's principal value of largest size. A coupling is the size of eQVzz/h, for the isotope's tabulated quadrupole moment Q (Stone, IAEA, INDC(NDS)-0833, 2021). A site's number counts its element's sites in the structure's order.", "Spin–orbit coupling is left out, which can move the gradients at and beside Pb and Hg. In our tests it moved some heavy elements' by next to nothing, and Bi's in Bi₂Se₃ by over half.", "The remaining notes are on the crystal's structure and ground state.", "Without spin–orbit coupling, the gap in r²SCAN+rVV10 of a halide of Tl or Pb is typically about 10% too narrow.", "With spin–orbit coupling a gap in r²SCAN+rVV10 is usually too narrow, so it needn't be nearer the real one than the gap without."], "caution": "Some of these results are doubtful; see the notes after them.", "structure": {"cell": {"a": 12.158, "b": 4.423, "c": 15.021, "beta": 126.13}, "sites": [["Pb", "2e", 0.0455, 0.25, 0.1603], ["Pb", "2e", 0.2602, 0.25, 0.7678], ["Pb", "2e", 0.6561, 0.25, 0.4719], ["Hg", "2e", 0.4755, 0.25, 0.0988], ["Br", "2e", 0.3498, 0.25, 0.3839], ["Br", "2e", 0.4582, 0.25, 0.6929], ["Br", "2e", 0.755, 0.25, 0.0893], ["Br", "2e", 0.8513, 0.25, 0.3961], ["Br", "2e", 0.8437, 0.25, 0.8999], ["Br", "2e", 0.9597, 0.25, 0.6918]], "relaxed_in": "r²SCAN+rVV10", "starting_structure": "a calculated one from the Alexandria database"}, "values": {"sites": {"Pb1": {"Vzz_1e21_V_per_m2": 9.27, "asymmetry": 0.71}, "Pb2": {"Vzz_1e21_V_per_m2": 6.88, "asymmetry": 0.82}, "Pb3": {"Vzz_1e21_V_per_m2": 10.0, "asymmetry": 0.12}, "Hg": {"Vzz_1e21_V_per_m2": -1.28, "asymmetry": 0.55, "Vzz_axis": "at 44° to its shortest bond (to Br)", "isotope": "201Hg", "quadrupole_coupling_size_MHz": 12.0, "highest_NQR_line_MHz": 6.28}, "Br1": {"Vzz_1e21_V_per_m2": 5.52, "asymmetry": 0.61, "isotope": "79Br", "quadrupole_coupling_size_MHz": 41.2, "highest_NQR_line_MHz": 21.9}, "Br2": {"Vzz_1e21_V_per_m2": -10.5, "asymmetry": 0.14, "isotope": "79Br", "quadrupole_coupling_size_MHz": 78.5, "highest_NQR_line_MHz": 39.4}, "Br3": {"Vzz_1e21_V_per_m2": -5.44, "asymmetry": 0.49, "isotope": "79Br", "quadrupole_coupling_size_MHz": 40.6, "highest_NQR_line_MHz": 21.1}, "Br4": {"Vzz_1e21_V_per_m2": -11.2, "asymmetry": 0.37, "isotope": "79Br", "quadrupole_coupling_size_MHz": 83.4, "highest_NQR_line_MHz": 42.6}, "Br5": {"Vzz_1e21_V_per_m2": -8.05, "asymmetry": 0.06, "isotope": "79Br", "quadrupole_coupling_size_MHz": 60.1, "highest_NQR_line_MHz": 30.1}, "Br6": {"Vzz_1e21_V_per_m2": 6.9, "asymmetry": 0.69, "isotope": "79Br", "quadrupole_coupling_size_MHz": 51.5, "highest_NQR_line_MHz": 27.8}}}, "ground_state": {"method": "r²SCAN+rVV10", "program": "dft", "energy_above_hull_meV_per_atom": 53, "magnetic_order": "none"}, "notes_on_the_results": {"notes": ["We haven't compared a gradient at Pb1, Pb2, Pb3 and Hg with measurement, so the known error doesn't cover it.", "Where the asymmetry is near 1, Vzz's sign and axis say little.", "The remaining notes are on the crystal's structure and ground state.", "The crystal's relaxation moved far from the starting structure.", "The crystal's strongest bonds, judged by their lengths, formed layers before its relaxation, and now form a three-dimensional network."]}, "run_times": {"this_property": ["r²SCAN+rVV10 single point with electric field gradients (20 atoms, 60 k-points): 73 s on 4 vCPUs (Intel Xeon)."]}}